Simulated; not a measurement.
{"formula": "Pb3Cd3(BO3)4", "space_group": "P6_3/m", "property": "relaxed structure and formation energy", "method": {"name": "r²SCAN", "program": "dft", "known_error": "On oxides and halides in our tests, it missed measured formation enthalpies by 0.07 eV per atom and volumes by 1% on average. Its competing phases and elements may have used any of our builds. Put on one zero, their energies agreed within 0.13 meV per atom in nine of ten, but about one magnetic run in fifty ended in another state."}, "notes": ["A learned potential took the relaxation's first steps, and DFT finished it. No distortion of lower symmetry was looked for, except any that an order of spins or orbitals brings, so the crystal may be unstable against one.", "The values with spin–orbit coupling rest on a further run, with no atom moved. All the others leave it out. In our tests on four compounds of Pb, formation energies lay 0.12 eV per atom below measured enthalpies on average without the coupling, and 0.03 below with it.", "The hull is built from a list of measured and predicted phases of these elements, in the same method. Most of those were relaxed by a learned potential and then loosely by DFT, which in a few left the potential's cell as it was.", "Without spin–orbit coupling, which lowers free atoms of Tl, Pb, Bi and Po, the cohesive energy is too high.", "A label such as B1 counts that element's sites, in the structure's order.", "The formation energy is relative to fcc Pb, hcp Cd, α-rhombohedral B and O₂ molecules.", "Our list of phases has no other structure of this formula, so none was compared.", "The gap in r²SCAN is typically 20 to 30% too narrow, by our tests."], "values": {"formation_energy_eV_per_atom": -1.931, "energy_above_hull_meV_per_atom": 0, "cohesive_energy_eV_per_atom": 5.14, "band_gap_eV": 3.05, "gap_is_direct": false, "least_direct_gap_eV": 3.07, "density_g_per_cm3": 6.5, "volume_Å3_per_atom": 13.87, "magnetic_order": "none", "formation_energy_with_spin_orbit_eV_per_atom": -1.889, "band_gap_with_spin_orbit_eV": 2.97, "least_direct_gap_with_spin_orbit_eV": 3.0, "dimensions_of_bonding": 3, "is_polar": false, "nearest_neighbours_Å": {"B–O": 1.36, "Cd–O": 2.22, "Pb–O": 2.3}, "neighbours": {"Pb": "6 O (1 at 2.30, 4 at 2.53 and 1 at 2.93 Å) [1 more O at 3.48 Å]", "Cd": "6 O (2 at 2.22, 2 at 2.28 and 2 at 2.46 Å) [CdO₆ octahedron, uneven bonds, angles 79 to 101°]", "B1 and B2": "3 O at 1.36 to 1.39 Å", "O1": "1 B at 1.39 Å, 1 Pb at 2.30 Å and 2 Cd at 2.46 Å", "O2": "1 B at 1.36 Å, 2 Cd at 2.22 Å and 1 Pb at 2.93 Å", "O3": "1 B at 1.39 Å, 1 Cd at 2.28 Å and 2 Pb at 2.53 Å"}, "shortest_distances_of_other_pairs_Å": {"Pb–B": 2.93, "Cd–Cd": 3.5, "Pb–Cd": 3.51}, "lowest_mixture_of_other_formulas": [{"formula": "Cd3(BO3)2", "space_group": "Pnnm", "share_of_atoms": 0.5, "formation_energy_eV_per_atom": -1.921, "structure_is_from": "the Materials Project"}, {"formula": "Pb8O3(B2O5)(BO3)2", "space_group": "Aea2", "share_of_atoms": 0.295, "formation_energy_eV_per_atom": -1.81, "structure_is_from": "the Materials Project"}, {"formula": "Pb2B2O5", "space_group": "P1", "share_of_atoms": 0.204, "formation_energy_eV_per_atom": -2.056, "structure_is_from": "the Materials Project"}], "energy_above_that_mixture_meV_per_atom": -15}, "structure": {"cell": {"a": 10.027, "c": 7.009}, "sites": [["Pb", "6h", 0.134, 0.2864, 0.25], ["Cd", "6g", 0.5, 0, 0], ["B", "2c", "1/3", "2/3", 0.25], ["B", "6h", 0.3932, 0.1911, 0.25], ["O", "6h", 0.1876, 0.5374, 0.25], ["O", "6h", 0.4519, 0.3462, 0.25], ["O", "12i", 0.1059, 0.7524, 0.5822]], "relaxed_in": "r²SCAN", "before_relaxation": {"source": "a calculated one from the Materials Project", "space_group": "P6_3/m", "cell": {"a": 10.147, "c": 7.12}, "sites": [["Pb", "6h", 0.1332, 0.2857, 0.25], ["Cd", "6g", 0.5, 0, 0], ["B", "2c", "1/3", "2/3", 0.25], ["B", "6h", 0.3922, 0.1911, 0.25], ["O", "6h", 0.1884, 0.5375, 0.25], ["O", "6h", 0.4523, 0.3458, 0.25], ["O", "12i", 0.106, 0.7543, 0.5833]]}}, "notes_on_the_results": {"notes": ["Through its 6 O, Pb shares edges with 4 Cd and 1 B, and corners with 4 Pb (Pb–O–Pb 116°) and 4 B. Through its 6 O, Cd shares edges with 4 Pb and 2 Cd, and corners with 6 B. Through its 3 O, B1 shares corners with 3 Pb and 6 Cd. Through its 3 O, B2 shares an edge with 1 Pb, and corners with 3 Pb and 4 Cd.", "The relaxed crystal is itself among the listed phases, one from the Materials Project, and the Materials Project or the COD lists a sample in its space group.", "No moments survive from a start with parallel spins.", "The band gap is indirect, from a point near k = (0.5, 0, 0.44) to Γ. The least direct gap lies at Γ. Here k is in the reciprocal axes of the conventional cell."]}, "run_times": {"relaxation_and_ground_state": ["The learned potential PET-MAD, first guess at the structure, which DFT may not use (44 atoms): 16 s on 4 vCPUs (AMD EPYC).", "r²SCAN single point, 2 runs (44 atoms): 17 s (96 k-points) and 19 s (36 k-points, spin-polarised) on 16 vCPUs (AMD EPYC).", "r²SCAN single point (44 atoms, 12 k-points): 13 s on 4 vCPUs (AMD EPYC).", "r²SCAN relaxation (44 atoms, 36 k-points, 5 steps): 18 s on 16 vCPUs (AMD EPYC).", "r²SCAN single point with band energies, 3 runs (44 atoms, 36 k-points): from 12 s (bands at 12 k-points) to 17 s (bands at 28 k-points) on 16 vCPUs (AMD EPYC), summing to 43 s.", "r²SCAN+SOC single point with band energies (44 atoms, 12 k-points, bands at 9 k-points): 20 s on 16 vCPUs (AMD EPYC).", "Together these used 33 vCPU-minutes."]}}